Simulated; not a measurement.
{"material": "amorphous Ni₆₉Si₃₁", "family": "amorphous metals", "design": {"base": "Ni", "second": "Si", "second_percent": 31, "third": null, "third_percent": 0, "fourth": null, "fourth_percent": 0}, "nominal_atomic_percent": {"Ni": 69.0, "Si": 31.0}, "method": "One cell of this glass, which learned potentials quenched from the melt and DFT then relaxed. One cell's values scatter about the glass's. So fast a quench leaves more disorder than a real glass has, and the composition may really crystallise or unmix. VASP then calculated the cells in r²SCAN at one k-point, without spin. A cell counts as relaxed if no force is over 0.15 eV/Å. For the moduli, our DFT code relaxed the atoms of this cell further, to a tolerance of 0.01 eV/Å, in r²SCAN at one k-point, at VASP's volume and with spin treated as in VASP. No atom moved by more than 0.07 Å. Our DFT code then relaxed the atoms again under each of six strains, at ±1%. A cell gives no moduli if an atom then moves by over 0.15 Å. One k-point is coarse for a metal, so a finer mesh could move the moduli either way. The moduli are Voigt's averages, an upper bound. Neighbours are counted within the mean of their solid-angle shells, and their means are over the atoms. The mean bond length averages each kind of bond's median. The formation energy is from the elements' crystals and molecules, whose runs had their own cutoff and k-meshes, with no correction.", "check_against_measurements": {"summary": "Against measurements on amorphous metals, this method's mean error, and its root-mean-square error in a change, were: density 3% high and 9% (31 cases); Young's modulus 9% low and 17% (58 cases, and 2 with no value). Over amorphous materials of all sorts, they were 1% high and 2% for 50 bond lengths, and 1% high and 13% for 53 coordination numbers. No formation energy or thermal conductivity was compared. Magnetisations were compared almost only for alloys rich in Fe, Co and Ni. The spins start parallel, so a dilute alloy can keep a moment here and really be no ferromagnet, as Co₄₅Y₅₅ did, with 0.12 T. Moduli for which DFT relaxed the atoms under strain, as here, weren't compared with measurements. In those that were, a learned potential proposed how the atoms shift, which relaxes them less fully, and so gives stiffer values. So this record's method is probably further below measured moduli, on average, than that comparison shows.", "properties": {"density": {"bar": "missed, with an error in a change of 9%, against a bar of 5.5% and 80% for predicting no change", "least_change_taken_as_resolved": "10%"}, "Young's modulus": {"bar": "unchecked", "least_change_taken_as_resolved": "22%"}}}, "atoms_in_the_cell": {"Ni": 69, "Si": 31}, "density_g_per_cm3": 7.476, "youngs_modulus_gpa": 127.819, "mean_coordination": 12.02, "mean_bond_length_angstrom": 2.477, "formation_energy_ev_per_atom": -0.403, "bulk_modulus_gpa": 201.604, "shear_modulus_gpa": 45.835, "failures": [], "structure_from_the_learned_potential": {"cubic_cell_side_angstrom": 10.296, "positions_angstrom": {"Ni": [[4.124, 4.134, 0.776], [1.104, 0.917, 9.607], [6.949, 10.097, 6.761], [1.943, 4.89, 0.021], [3.308, 8.67, 7.364], [4.656, 0.842, 6.104], [0.958, 4.063, 2.285], [3.297, 7.913, 4.976], [5.487, 5.433, 2.48], [6.408, 2.68, 6.245], [2.508, 7.029, 9.117], [6.551, 0.428, 2.697], [10.171, 7.185, 8.968], [2.232, 9.757, 3.38], [6.903, 8.021, 2.7], [5.457, 9.312, 4.561], [7.385, 7.573, 10.269], [4.401, 0.008, 10.153], [3.03, 8.25, 1.047], [7.45, 5.934, 6.136], [2.387, 1.886, 3.414], [4.314, 3.119, 4.792], [7.038, 9.858, 9.218], [8.771, 3.823, 2.445], [7.769, 5.846, 3.588], [5.51, 1.503, 8.323], [8.968, 9.722, 5.388], [2.612, 4.634, 6.668], [8.786, 1.24, 3.689], [1.523, 6.973, 6.927], [9.339, 7.465, 4.378], [5.686, 6.829, 4.59], [2.032, 3.042, 8.535], [6.424, 2.74, 3.37], [5.171, 4.925, 6.541], [9.969, 5.028, 4.593], [1.152, 7.66, 2.893], [1.9, 4.054, 4.529], [8.825, 1.739, 6.299], [8.283, 5.477, 8.78], [3.768, 5.509, 4.485], [8.179, 3.572, 4.823], [2.267, 2.563, 0.873], [5.61, 7.854, 6.776], [0.699, 9.348, 0.979], [9.83, 5.249, 0.421], [0.629, 0.819, 4.939], [8.054, 3.504, 0.007], [6.044, 5.449, 10.267], [1.108, 9.469, 7.573], [9.063, 1.12, 10.08], [9.16, 10.194, 7.878], [3.984, 4.881, 8.722], [9.737, 5.828, 6.811], [3.089, 0.789, 8.078], [9.757, 3.005, 8.539], [8.518, 9.85, 1.595], [6.38, 3.79, 8.47], [4.503, 1.923, 1.797], [0.336, 1.356, 2.023], [0.987, 8.639, 5.181], [7.863, 7.897, 7.864], [4.457, 9.707, 2.283], [0.372, 3.491, 6.371], [9.306, 7.593, 1.437], [2.809, 5.951, 2.255], [2.433, 2.127, 6.023], [6.442, 1.456, 0.288], [5.078, 7.835, 9.345]], "Si": [[1.55, 6.315, 4.736], [3.335, 3.811, 2.793], [2.562, 0.41, 1.354], [7.366, 8.155, 5.262], [6.138, 4.594, 4.581], [10.063, 9.507, 3.29], [6.191, 9.26, 0.918], [9.997, 5.905, 2.647], [2.639, 10.137, 5.686], [6.204, 3.528, 1.248], [4.513, 1.025, 3.88], [1.149, 6.946, 0.713], [5.11, 9.692, 7.974], [3.753, 6.564, 6.893], [0.112, 3.029, 0.394], [6.239, 6.175, 8.176], [6.951, 0.92, 4.896], [0.683, 1.396, 7.352], [4.011, 6.302, 0.375], [7.745, 5.804, 1.347], [7.708, 1.775, 8.389], [3.993, 2.351, 9.717], [4.355, 7.579, 2.968], [9.758, 8.098, 6.758], [8.125, 1.834, 1.686], [2.384, 9.29, 9.433], [8.296, 3.955, 7.043], [9.148, 9.06, 9.816], [0.083, 2.809, 4.058], [0.965, 5.088, 8.295], [4.19, 2.974, 7.214]]}}, "structure_relaxed_by_dft": {"cubic_cell_side_angstrom": 10.3, "positions_angstrom": {"Ni": [[4.162, 4.178, 0.842], [1.147, 0.946, 9.64], [6.897, 10.063, 6.812], [1.915, 4.904, 10.295], [3.232, 8.854, 6.91], [4.616, 0.836, 6.125], [0.953, 4.088, 2.265], [3.258, 8.02, 4.415], [5.634, 5.361, 2.551], [6.381, 2.704, 6.264], [2.485, 7.131, 9.119], [6.564, 0.42, 2.713], [10.187, 7.124, 9.026], [1.911, 9.771, 3.166], [6.927, 8.008, 2.739], [5.559, 9.336, 4.661], [7.416, 7.573, 0.066], [4.435, 0.087, 10.236], [3.057, 8.248, 1.058], [7.369, 5.879, 6.288], [2.472, 1.791, 3.457], [4.314, 3.156, 4.813], [6.989, 9.807, 9.263], [8.723, 3.849, 2.471], [7.808, 5.88, 3.741], [5.511, 1.494, 8.322], [8.939, 9.707, 5.375], [2.573, 4.743, 6.682], [8.782, 1.249, 3.693], [1.501, 6.983, 6.986], [9.44, 7.457, 4.467], [5.668, 6.854, 4.65], [2.039, 3.069, 8.503], [6.478, 2.76, 3.424], [5.073, 5.038, 6.589], [10.059, 5.018, 4.596], [1.159, 7.597, 2.931], [1.919, 3.999, 4.545], [8.805, 1.725, 6.321], [8.271, 5.473, 8.788], [3.787, 5.495, 4.374], [8.234, 3.61, 4.895], [2.295, 2.6, 0.855], [5.583, 7.848, 6.872], [0.702, 9.308, 0.874], [9.777, 5.242, 0.447], [0.58, 0.862, 4.962], [8.08, 3.455, 10.273], [6.084, 5.429, 0.04], [1.064, 9.349, 7.858], [9.105, 1.063, 10.079], [9.13, 10.178, 7.854], [3.936, 4.8, 8.772], [9.717, 5.822, 6.779], [3.078, 0.836, 8.12], [9.801, 2.878, 8.528], [8.46, 9.832, 1.542], [6.327, 3.818, 8.485], [4.543, 1.919, 1.79], [0.338, 1.316, 1.987], [1.061, 8.713, 5.287], [7.863, 7.867, 7.939], [4.352, 9.721, 2.455], [0.342, 3.428, 6.365], [9.339, 7.629, 1.521], [2.835, 5.953, 2.185], [2.429, 2.139, 6.061], [6.485, 1.439, 0.281], [5.106, 7.941, 9.466]], "Si": [[1.619, 6.315, 4.797], [3.275, 3.774, 2.78], [2.549, 0.446, 1.319], [7.419, 8.053, 5.39], [6.154, 4.587, 4.689], [9.957, 9.463, 3.271], [6.113, 9.247, 0.993], [9.959, 5.889, 2.661], [2.726, 10.295, 5.2], [6.254, 3.496, 1.27], [4.718, 1.13, 3.899], [1.138, 6.933, 0.732], [4.972, 9.688, 8.012], [3.675, 6.745, 6.336], [0.109, 3.019, 0.388], [6.17, 6.205, 8.288], [7.012, 0.917, 4.961], [0.717, 1.275, 7.332], [4.006, 6.294, 0.272], [7.74, 5.833, 1.46], [7.695, 1.731, 8.423], [4.051, 2.453, 9.715], [4.613, 7.465, 2.74], [9.761, 8.103, 6.796], [8.177, 1.823, 1.676], [2.58, 9.345, 9.432], [8.303, 3.9, 7.133], [9.152, 9.033, 9.779], [0.093, 2.805, 3.985], [0.916, 5.06, 8.273], [4.185, 3.001, 7.221]]}}, "run_times": ["tight r²SCAN relaxation in our DFT code, 6 runs (100 atoms): 24 to 43 s each on 16 vCPUs (AMD EPYC, Intel Xeon).", "r²SCAN relaxations in our DFT code at a strain of each sign, 27 runs (100 atoms): 35 to 146 s each on 16 vCPUs (AMD EPYC, Intel Xeon)."]}